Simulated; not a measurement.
{"molecule": "MgCl(NHtBu)", "what": "The cross section and rate for the ionisation of (tert-butylamido)chloromagnesium by electrons, with its polarisability, in the gas", "formula": "C4H10ClMgN", "ligands": {"NHtBu": "tert-butylamido"}, "about": "Each species is calculated as one molecule in vacuum, in its lowest form found. Molecules are chosen to fill series, and some have never been made.", "series": ["The ions of MCl(NHtBu), in the gas", "The ions of Mg(NHtBu)X, in the gas", "The ions of MgClX, in the gas"], "method": {"structure": "The lowest form found of the neutral, a singlet, from starts that the learned potential OrbMol-v2 proposed. It was relaxed in ωB97X-D3(BJ), in PySCF.", "cross_section": "The binary-encounter-Bethe (BEB) model of Kim and Rudd (Phys. Rev. A 50, 3954), a formula with no fitted constant, on the binding and kinetic energies of Hartree–Fock orbitals from PySCF 2.15.1. Those are in def2-TZVP. The level with the largest share (100%) of the orbital that ωB97X-D3(BJ)'s ion lacks is moved to ωB97M-V's vertical ionisation energy, as is any that lies above that, and the others keep Hartree–Fock's energies, which are often too deep. The rates depend strongly on those levels, so they're rougher than the peak. It's the total over all the ions that a collision gives, but leaves out excitation followed by autoionisation. Orbitals of like energies are listed together. Atoms beyond Ne have that basis uncontracted, and SBKJC core potentials, after Huo and Kim (Chem. Phys. Lett. 319, 576). Ionisation from those cores is left out.", "on_G₀W₀'s_levels": "The same sum, on ωB97X-D3(BJ)'s orbitals in that basis, with their binding energies from PySCF's G₀W₀ (density-fitted, by analytic continuation), and with no level moved. Each estimates a band of the photoelectron spectrum, without spin–orbit coupling, though beyond about 20 eV a real band often breaks up into satellites. Levels that DFT puts deeper than 40 eV only keep DFT's energies, and are marked so. A level's make-up is Löwdin's, in the free atoms' orbitals.", "dipole_and_polarisability": "ωB97M-V without its VV10 term, in PySCF, with all electrons in x2c-TZVPPall and diffuse functions. The polarisability is the electronic part alone, from the dipole in small static fields."}, "checks_against_measurements": ["On 13 measured peak cross sections of main-group molecules (etchants, CO2 and halides of Si, Ga, Ge and Sn), BEB on Hartree–Fock's levels is off by a mean of 1.54 Å² (20.6%), and it misses the limits that were set beforehand (20% in values, 50% in their differences, and 85% of those with the right sign). Its mean signed error is -9.8%, and its largest is 3.71 Å². Its differences between related molecules are 38% off, and 10 of the 11 that are clearly not zero have the right sign. On those 13, BEB on G₀W₀'s levels is off by 22.7%, and misses the limits too. On 7 more (alcohols, oxides of nitrogen and C2H2), which are too few to judge, the two are off by 12.5% and 20.6%, or 16.1% and 19.5% with a rough value for SiMe4.", "The rates, and the cross sections away from the peak, aren't checked.", "On 240 measured photoelectron bands up to 20 eV, of 50 small closed-shell molecules with no metal (matched in order), G₀W₀ is off by a mean of 0.24 eV (1.6%) and at most 1.0 eV, which passes the limit of 3% that was set beforehand. On 58 measured first bands of closed shells, many with heavy atoms, G₀W₀ is off by a mean of 0.15 eV (1.3%) and at most 0.5 eV, which passes the limit of 3% that was set beforehand. Radicals' aren't checked.", "On 16 measured polarisabilities (of hydrides, halides, three metallocenes and OsO4), ωB97M-V is off by a mean of 0.31 Å³ (3.6%), which passes the limit of 6% that was set beforehand, as do its trends. It had no case like this one, so this counts as unchecked."], "vertical_ionisation_energy_eV": {"ωB97M-V": 8.11, "PBE0-D3(BJ)": 7.95, "r²SCAN-D4": 7.89, "B2GP-PLYP-D3(BJ)": 8.1, "CCSD(T)": 8.19}, "Hartree–Fock_orbitals_[binding_eV,kinetic_eV,electrons]": [[9.2, 40.3, 2, "moved to the ionisation energy"], [11.7, 21.7, 4], [11.9, 37.4, 2], [12.9, 25.2, 2], [13.1, 33.0, 4], [14.2, 28.1, 2], [14.3, 34.1, 2], [14.9, 27.3, 2], [15.3, 26.2, 2], [16.5, 27.3, 2], [16.9, 25.6, 2], [17.5, 28.1, 2], [20.3, 36.8, 2], [25.3, 34.6, 2], [25.9, 34.5, 2], [27.3, 42.6, 2], [28.0, 14.3, 2], [31.6, 41.0, 2], [305.7, 435.9, 8], [421.6, 601.9, 2]], "BEB_cross_section_Å²": {"10 eV": 0.36, "12 eV": 0.787, "15 eV": 2.66, "20 eV": 6.85, "30 eV": 12.8, "50 eV": 17.6, "70 eV": 18.5, "100 eV": 17.9, "200 eV": 14.0, "500 eV": 8.1, "1000 eV": 4.88}, "its_peak": {"eV": 72, "Å²": 18.5}, "BEB_rate_coefficient_for_Maxwellian_electrons_m³_per_s": {"kT = 2 eV": {"value": 5.6e-16, "with_the_methods'_highest_and_lowest_ionisation_energies": [5.4e-16, 6.1e-16]}, "kT = 3 eV": {"value": 4e-15, "with_the_methods'_highest_and_lowest_ionisation_energies": [3.9e-15, 4.2e-15]}, "kT = 5 eV": {"value": 2.5e-14, "with_the_methods'_highest_and_lowest_ionisation_energies": [2.5e-14, 2.6e-14]}, "kT = 10 eV": {"value": 1.3e-13, "with_the_methods'_highest_and_lowest_ionisation_energies": [1.3e-13, 1.3e-13]}}, "on_G₀W₀'s_levels": {"G₀W₀_levels_[binding_eV,kinetic_eV,electrons,make-up]": [[8.3, 41.0, 2, "84% N 2p"], [11.1, 38.4, 2, "43% N 2p, 26% C 2p"], [11.2, 21.9, 4, "98% Cl 3p"], [12.3, 26.5, 2, "57% Cl 3p, 26% C 2p"], [12.3, 32.9, 4, "52% C 2p, 22% H 1s"], [13.4, 35.4, 2, "39% C 2p, 31% H 1s"], [13.5, 28.9, 2, "57% C 2p, 41% H 1s"], [14.0, 27.9, 2, "60% C 2p, 33% H 1s"], [14.5, 26.7, 2, "56% C 2p, 32% H 1s"], [15.4, 28.1, 2, "62% C 2p, 23% H 1s"], [15.8, 26.1, 2, "63% C 2p, 30% H 1s"], [16.3, 28.4, 2, "52% C 2p, 25% H 1s"], [18.4, 37.8, 2, "29% C 2p, 28% H 1s"], [22.4, 35.4, 2, "47% C 2s, 33% H 1s"], [22.9, 35.5, 2, "46% C 2s, 32% H 1s"], [23.7, 14.4, 2, "95% Cl 3s"], [23.8, 43.7, 2, "30% N 2s, 26% C 2s"], [27.0, 41.1, 2, "44% C 2s, 25% N 2s"], [279.8, 435.5, 8, "99% C 1s", "DFT's"], [390.5, 601.4, 2, "100% N 1s", "DFT's"]], "BEB_cross_section_Å²": {"10 eV": 0.299, "12 eV": 0.911, "15 eV": 3.32, "20 eV": 8.08, "30 eV": 14.6, "50 eV": 19.6, "70 eV": 20.4, "100 eV": 19.6, "200 eV": 15.2, "500 eV": 8.76, "1000 eV": 5.26}, "its_peak": {"eV": 70, "Å²": 20.4}, "BEB_rate_coefficient_for_Maxwellian_electrons_m³_per_s": {"kT = 2 eV": 6.1e-16, "kT = 3 eV": 4.6e-15, "kT = 5 eV": 2.9e-14, "kT = 10 eV": 1.5e-13}, "agreement": "Its first level, at 8.31 eV, is 2% above ωB97M-V's vertical ionisation energy. Its peak is 10% above that on Hartree–Fock's levels, and its rate at kT = 3 eV is 16% above theirs."}, "in_ωB97M-V": {"dipole_moment_D": 2.92, "mean_polarisability_Å³": 14.2}, "atoms_in_ωB97X-D3(BJ)_Å": "Mg 0.000 0.000 0.000; Cl 1.453 1.605 -0.312; C -2.761 -1.704 2.136; C -1.360 -1.917 1.541; C -0.331 -1.144 2.383; C -1.010 -3.414 1.564; N -1.274 -1.375 0.184; H -3.014 -0.632 2.149; H -3.515 -2.218 1.518; H -2.839 -2.098 3.163; H -0.568 -0.061 2.403; H -0.304 -1.469 3.433; H 0.696 -1.294 1.990; H -1.061 -3.834 2.583; H -1.716 -3.975 0.931; H 0.003 -3.578 1.164; H -1.921 -1.831 -0.442", "run_times": ["ωB97X-D3(BJ) relaxations of a neutral species, with its vibrations, and its single points in four functionals and with spin–orbit coupling, and its ions at that structure, its Hartree–Fock orbitals and its dipole in small fields, in PySCF (17 atoms): 865 s on 8 vCPUs (AMD EPYC).", "ωB97X-D3(BJ) single points of a neutral and its cation, with the neutral's Hartree–Fock orbitals and G0W0 levels, in PySCF (17 atoms): 122 s on 8 vCPUs (Intel Xeon)."]}